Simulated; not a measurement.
{"material": "amorphous Al₇₈P₂₂ oxide", "family": "silicate glasses and oxynitrides", "design": {"base": "Al", "second": "P", "second_percent": 22, "third": null, "third_percent": 0, "fourth": null, "fourth_percent": 0, "nitrogen": 0}, "nominal_atomic_percent": {"Al": 28.68, "O": 63.24, "P": 8.09}, "method": "One cell of this glass, which learned potentials quenched from the melt and DFT then relaxed. One cell's values scatter about the glass's. Springs kept the hot anions from pairing. So fast a quench leaves more disorder than a real glass has, and the composition may really crystallise or unmix. VASP then calculated the cells in r²SCAN+rVV10 at one k-point, without spin. A cell counts as relaxed if no force is over 0.15 eV/Å. A learned potential proposes how the ions follow a strain or a field, and directions in which it slides are pinned. That can leave one cell's modulus a fifth too high. The moduli are Voigt's averages, an upper bound. Neighbours are counted within 1.32 times the cation's usual distance to its three nearest anions, and their means are over the cations. The mean bond length averages each kind of bond's median. The formation energy is from the elements' crystals and molecules, whose runs had their own cutoff and k-meshes, with no correction. The electrons' responses are plain r²SCAN's. The spectrum is of independent electrons on a finer mesh, with the empty bands raised by HSE06's shift. Tauc's line is fitted where α is 30,000 to 200,000 per cm, and no gap is given where it ends well below the cells' lowest transitions. The index is at 633 nm, from ε∞ in a finite field, with that spectrum's dispersion.", "check_against_measurements": {"summary": "Against measurements on dense films and bulk glasses of oxides and oxynitrides, this method's mean error, and its root-mean-square error in a change, were: density 1% low and 5% (45 cases); Young's modulus 18% low and 21% (29 cases); index 1% high and 3% (34 cases); dielectric constant κ 3% low and 37% (76 cases); Tauc gap 13% low and 23% (31 cases, and 1 with no value). Over amorphous materials of all sorts, they were 1% high and 2% for 50 bond lengths, and 1% high and 13% for 53 coordination numbers. No formation energy or thermal conductivity was compared.", "properties": {"density": {"bar": "met", "least_change_taken_as_resolved": "12%"}, "Young's modulus": {"bar": "missed, with an error in a change of 21% (23% among films), against a bar of 11% and 64% for predicting no change", "least_change_taken_as_resolved": "26%"}, "refractive index": {"bar": "missed, with an error in a change of 4.1% among films, against a bar of 3.5% and 19% for predicting no change", "least_change_taken_as_resolved": "7%"}, "dielectric constant κ": {"bar": "missed, with an error in a change of 37% (45% among films), against a bar of 15% and 90% for predicting no change", "least_change_taken_as_resolved": "45%"}, "Tauc gap": {"bar": "missed, with an error in a change of 23%, against a bar of 9% and 39% for predicting no change", "least_change_taken_as_resolved": "26%"}, "mean bond length": {"bar": "missed, with an error in a change of 2.7% among films, against a bar of 2% and 22% for predicting no change", "least_change_taken_as_resolved": "4%"}, "mean coordination number": {"bar": "missed, with an error in a change of 13% (15% among films), against a bar of 10% and 69% for predicting no change", "least_change_taken_as_resolved": "17%"}}}, "atoms_in_the_cell": {"Al": 30, "O": 65, "P": 8}, "density_g_per_cm3": 2.808, "youngs_modulus_gpa": 94.249, "mean_coordination": 4.342, "mean_bond_length_angstrom": 1.744, "formation_energy_ev_per_atom": -3.008, "bulk_modulus_gpa": 74.521, "shear_modulus_gpa": 36.553, "failures": [], "structure_from_the_learned_potential": {"cubic_cell_side_angstrom": 10.738, "positions_angstrom": {"Al": [[5.093, 9.952, 1.792], [1.309, 2.938, 9.272], [9.467, 9.17, 8.922], [10.122, 2.342, 0.234], [4.797, 4.429, 1.835], [0.24, 3.223, 4.25], [7.569, 8.352, 0.327], [8.237, 1.889, 5.325], [2.082, 0.158, 0.49], [8.768, 1.587, 2.437], [9.982, 9.933, 1.468], [4.745, 10.269, 6.863], [0.385, 5.462, 10.474], [7.675, 9.73, 3.861], [4.691, 8.78, 4.225], [0.652, 1.497, 6.342], [8.995, 1.612, 8.282], [3.856, 4.384, 8.127], [2.011, 8.873, 2.593], [8.091, 6.959, 3.32], [6.1, 1.995, 7.981], [3.019, 8.709, 9.002], [1.952, 9.602, 5.565], [5.035, 10.463, 9.977], [2.468, 1.037, 3.635], [1.814, 3.142, 1.647], [4.358, 2.733, 10.495], [7.348, 3.385, 10.564], [6.687, 4.434, 6.915], [1.066, 0.382, 8.609]], "O": [[4.54, 5.417, 3.346], [8.554, 10.558, 2.584], [7.548, 2.448, 9.08], [10.01, 8.434, 2.45], [8.088, 10.699, 5.43], [6.244, 9.417, 6.448], [6.98, 5.696, 3.864], [1.28, 10.607, 6.782], [4.995, 1.186, 6.895], [1.041, 3.909, 2.949], [1.904, 9.899, 9.508], [6.94, 1.533, 3.899], [3.135, 3.315, 9.331], [2.081, 1.386, 1.98], [3.782, 8.915, 2.669], [9.641, 1.714, 6.55], [7.782, 5.529, 7.822], [5.162, 7.257, 4.817], [0.006, 8.098, 8.259], [8.529, 9.02, 7.394], [5.619, 0.983, 1.879], [0.669, 3.704, 0.294], [9.094, 9.303, 10.699], [5.503, 3.24, 2.994], [1.306, 1.83, 4.74], [9.76, 6.195, 3.384], [0.592, 6.158, 6.752], [2.366, 7.733, 7.681], [1.351, 1.403, 10.222], [10.6, 6.432, 1.068], [5.546, 5.048, 5.732], [3.455, 3.391, 1.198], [8.499, 2.743, 1.037], [5.19, 1.415, 9.599], [3.82, 10.511, 0.53], [9.366, 2.422, 3.955], [7.475, 0.457, 7.781], [1.117, 9.669, 1.307], [9.797, 5.831, 9.347], [2.078, 5.896, 10.438], [0.936, 4.485, 8.427], [1.374, 7.262, 2.915], [6.138, 9.491, 0.292], [10.033, 0.105, 8.725], [4.376, 5.864, 0.813], [0.859, 8.264, 5.785], [7.312, 2.876, 6.432], [10.196, 1.038, 1.388], [7.521, 7.465, 1.755], [3.564, 7.847, 10.391], [0.421, 3.919, 5.932], [7.671, 5.083, 10.307], [5.735, 3.602, 0.418], [3.728, 9.484, 5.616], [4.443, 9.629, 8.506], [1.427, 1.978, 7.802], [5.966, 9.658, 3.398], [8.076, 8.217, 4.471], [4.121, 5.881, 9.015], [1.828, 10.111, 3.908], [2.716, 4.669, 6.751], [5.456, 3.732, 7.992], [10.061, 2.631, 9.276], [4.245, 1.253, 3.923], [7.869, 7.432, 9.504]], "P": [[1.206, 4.734, 6.956], [0.925, 7.631, 7.16], [7.599, 10.017, 6.767], [5.552, 5.83, 4.406], [8.276, 5.951, 9.224], [5.547, 1.76, 3.204], [3.551, 6.312, 10.383], [10.645, 7.035, 2.466]]}}, "structure_relaxed_by_dft": {"cubic_cell_side_angstrom": 10.744, "positions_angstrom": {"Al": [[5.098, 9.955, 1.795], [1.311, 2.938, 9.277], [9.478, 9.187, 8.925], [10.122, 2.349, 0.231], [4.794, 4.426, 1.833], [0.237, 3.223, 4.261], [7.565, 8.36, 0.323], [8.24, 1.884, 5.327], [2.087, 0.164, 0.492], [8.779, 1.587, 2.435], [9.988, 9.941, 1.465], [4.743, 10.264, 6.871], [0.389, 5.458, 10.463], [7.686, 9.726, 3.863], [4.699, 8.788, 4.226], [0.651, 1.485, 6.346], [8.997, 1.62, 8.286], [3.862, 4.391, 8.129], [2.013, 8.88, 2.594], [8.095, 6.964, 3.318], [6.099, 1.995, 7.984], [3.017, 8.717, 9.012], [1.955, 9.607, 5.567], [5.038, 10.477, 9.984], [2.474, 1.045, 3.643], [1.815, 3.142, 1.647], [4.355, 2.741, 10.493], [7.347, 3.378, 10.575], [6.695, 4.436, 6.92], [1.068, 0.386, 8.621]], "O": [[4.54, 5.395, 3.358], [8.572, 10.564, 2.597], [7.545, 2.438, 9.092], [10.017, 8.43, 2.423], [8.09, 10.698, 5.434], [6.247, 9.424, 6.461], [6.977, 5.703, 3.843], [1.286, 10.606, 6.792], [4.999, 1.176, 6.902], [1.042, 3.898, 2.954], [1.898, 9.903, 9.52], [6.937, 1.53, 3.914], [3.133, 3.316, 9.327], [2.084, 1.388, 1.986], [3.785, 8.926, 2.673], [9.647, 1.711, 6.55], [7.784, 5.524, 7.84], [5.163, 7.256, 4.796], [10.741, 8.116, 8.245], [8.524, 9.034, 7.411], [5.625, 0.971, 1.889], [0.675, 3.704, 0.289], [9.093, 9.312, 10.698], [5.525, 3.233, 2.972], [1.305, 1.83, 4.749], [9.761, 6.199, 3.371], [0.596, 6.167, 6.773], [2.359, 7.739, 7.697], [1.352, 1.406, 10.227], [10.619, 6.412, 1.068], [5.564, 5.061, 5.733], [3.453, 3.391, 1.19], [8.496, 2.739, 1.043], [5.185, 1.423, 9.602], [3.822, 10.515, 0.528], [9.373, 2.415, 3.958], [7.48, 0.465, 7.778], [1.117, 9.683, 1.312], [9.806, 5.859, 9.347], [2.078, 5.9, 10.432], [0.92, 4.482, 8.437], [1.37, 7.267, 2.911], [6.143, 9.503, 0.286], [10.038, 0.115, 8.728], [4.358, 5.863, 0.823], [0.869, 8.263, 5.785], [7.319, 2.879, 6.434], [10.199, 1.035, 1.375], [7.518, 7.488, 1.762], [3.562, 7.848, 10.399], [0.423, 3.938, 5.933], [7.711, 5.065, 10.318], [5.732, 3.611, 0.407], [3.733, 9.481, 5.619], [4.438, 9.641, 8.518], [1.416, 1.979, 7.806], [5.977, 9.663, 3.404], [8.095, 8.216, 4.48], [4.129, 5.877, 9.033], [1.834, 10.119, 3.909], [2.707, 4.685, 6.773], [5.462, 3.732, 7.992], [10.062, 2.638, 9.281], [4.248, 1.27, 3.924], [7.857, 7.42, 9.522]], "P": [[1.198, 4.741, 6.969], [0.925, 7.64, 7.164], [7.601, 10.026, 6.772], [5.556, 5.83, 4.401], [8.284, 5.949, 9.235], [5.558, 1.76, 3.204], [3.548, 6.315, 10.391], [10.651, 7.034, 2.453]]}}, "run_times": ["melt and quench on the learned potential PET-MAD-S 1.6 (with VASP's single points, to correct its pressure), 6 runs (98 to 103 atoms): 4,398 to 6,075 s each on 4 vCPUs (AMD EPYC, Intel Xeon).", "r²SCAN+rVV10 relaxation in VASP, 6 runs (98 to 103 atoms): 213 to 410 s each on 16 vCPUs (AMD EPYC, Intel Xeon).", "r²SCAN response to a field in VASP, 4 runs (98 atoms): 387 to 939 s each on 16 vCPUs (AMD EPYC, Intel Xeon).", "r²SCAN+rVV10 force constants in VASP, 4 runs (98 atoms): 372 to 569 s each on 16 vCPUs (AMD EPYC).", "r²SCAN+rVV10 elastic constants in VASP, 6 runs (98 to 103 atoms): 604 to 1,687 s each on 16 vCPUs (AMD EPYC, Intel Xeon).", "HSE06 levels in VASP, 4 runs (98 atoms): 120 to 176 s each on 16 vCPUs (AMD EPYC, Intel Xeon).", "r²SCAN optical spectrum in VASP, 4 runs (98 atoms): 481 to 1,024 s each on 16 vCPUs (AMD EPYC)."]}